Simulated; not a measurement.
{"formula": "Gd2Zn17", "space_group": "R-3m", "property": "optical response and colour of a metal", "method": {"name": "r²SCAN", "program": "dft", "known_error": "In our tests on 21 metals, its reflectance near 633 nm missed the measured one by 4 percentage points in the median, but by 19 to 28 in copper, TiN and AuAl₂, and in an earlier test by 38 in VN."}, "notes": ["The spectrum is that of independent particles, without local fields or spin–orbit coupling. The free electrons' damping isn't calculated, but taken as 0.1 eV. The transitions between bands are smeared by 0.1 eV, and their lifetimes, which would smooth peaks and dips, are left out.", "A reflectance is a flat surface's at normal incidence, and the colour is that of its mirror reflection in daylight. They and ε are means over polarisations. The film is free-standing and has that mean ε, and the sunlight is AM1.5G. The sphere is far smaller than the wavelength, and a value for a range is a mean over photon energy. The dip is the lowest clear local minimum from 390 to 750 nm, and its place is only rough.", "These are the figures of the magnetic order that is given, and can change much with that order. The plasma energy and colour can be far off if the moments are false. r²SCAN misplaces the f levels of Gd, so the transitions from or to them are unreliable.", "The lowest plasmon is taken as the first energy at which ε₁ rises through zero with an ε₂ under 2, or under 5 if that zero is sharp. The strongest peak of energy loss can lie far higher. Over 8 eV ε₁ often grazes zero, so the plasmon can be many eV wide, and another zero could have counted. Its energy hasn't been tested against measurement.", "The remaining notes are on the crystal's structure and ground state.", "r²SCAN can choose the wrong magnetic order in a metal."], "structure": {"cell": {"a": 8.877, "c": 12.995}, "sites": [["Gd", "6c", 0, 0, 0.3357], ["Zn", "6c", 0, 0, 0.099], ["Zn", "9d", 0.5, 0, 0.5], ["Zn", "18f", 0.2945, 0, 0], ["Zn", "18h", 0.1628, 0.8372, 0.4868]], "relaxed_in": "r²SCAN", "starting_structure": "a measured one from the Crystallography Open Database"}, "values": {"unscreened_plasma_energy_of_free_electrons_eV": 4.02, "least_unscreened_plasma_energy_over_polarisations_eV": 3.97, "polarisation_of_plasmon_and_onset": "none, as they are those of the mean ε", "lowest_plasmon_eV": 12.42, "interband_onset_eV": null, "reflectance_percent": {"450 nm": 64, "550 nm": 61, "633 nm": 59, "650 nm": 59}, "permittivity_at_633_nm": {"ε1": -0.01, "ε2": 28}, "dip_in_reflectance": {"wavelength_nm": 630, "reflectance_percent": 59}, "interband_ε2": {"0.5 eV": 89, "0.75 eV": 64, "1 eV": 44, "1.25 eV": 33, "1.5 eV": 34, "2 eV": 28, "3 eV": 22, "5 eV": 5.5}, "plasmonic_quality_−ε1/ε2_at_633_nm": 0.0, "colour_CIELAB": {"L*": 82, "a*": 0, "b*": -3, "C*": 3}, "sunlight_absorbed_by_an_opaque_piece_percent": 35, "daylight_through_a_10_nm_film_percent": 14, "width_of_hyperbolic_range_eV": 0.0, "absorption_of_a_small_sphere_in_water_um2_per_um3": {"400 to 700 nm": 9.8, "700 to 1350 nm": 4.1}, "mean_interband_ε2_from_800_to_2500_nm": 49}, "ground_state": {"method": "r²SCAN", "program": "dft", "energy_above_hull_meV_per_atom": 0, "magnetic_order": "antiferromagnetic"}, "notes_on_the_results": {"notes": ["The free electrons' plasma energy is 4.02 eV (4.0 across c and 4.1 along c). The mean ε₁ first rises through zero at 1.42 eV, but with an ε₂ of 34 that is too damped to count as a plasmon. The lowest zero that is sharp, or has little loss, is the plasmon at 12.42 eV.", "The mean ε₂ of the transitions between bands is already over 1 at 0.3 eV, the lowest energy that is looked at, so no onset is given. A clear window, in which it stays under 1 just above the plasmon, is looked for only where the plasmon lies under 5 eV.", "At 633 nm, by axis, ε is 0.56 + 29i across c and −1.2 + 25i along c.", "The absorption of a small sphere of it in water has no strong, clear peak between 0.5 and 5 eV, but rises to 62 μm² per μm³ by 5 eV. The sphere's plasmon needs ε₁ near −3.5 and a small ε₂.", "From 1.36 eV to 1.63 eV, ε₁ is negative for one polarisation and positive for another, and that is the widest of several such stretches. But to count as hyperbolic it has to be larger in size than ε₂ in both, and no such range is 0.05 eV wide. Within that stretch it comes nearest at 1.50 eV, where ε is 1.2 + 34i across c and −2.0 + 35i along c."]}, "run_times": {"this_property": ["r²SCAN single point with independent-particle optics (38 atoms, 200 k-points, 467 bands, k·p interpolation between the k-points, spin-polarised): 8.3 min on 32 vCPUs (AMD EPYC)."]}}